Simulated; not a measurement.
{"formula": "K2ZrV2O8", "space_group": "P-3", "property": "effective masses", "method": {"name": "r²SCAN without spin–orbit coupling or phonons, as the bare bands' conductivity masses, averaged over each edge's carriers at 300 K", "program": "The DFT code and BoltzTraP2 26.3.1", "known_error": "We have no test on bands as narrow as its holes', whose masses depend strongly on the functional, and whose real carriers often hop as small polarons, while in our tests the electrons' masses of 12 semiconductors were 8% off HSE06's."}, "notes": ["A carrier's mass is the harmonic mean over directions.", "The distance to the next band is the least at one k-point, among the states within 0.1 eV of the edge.", "Coordinates of k are in the reciprocal axes of the conventional cell.", "The remaining notes are on the crystal's structure and ground state.", "In a chromate or an alkali metal's vanadate, the gap in r²SCAN can be too wide, as four were by 15 to 23% in our tests."], "values": {"electron_mass_mₑ": 2.5, "electron_masses_by_direction_mₑ": {"in the ab plane": 1.7, "along c": 22}, "electron_density_of_states_mass_mₑ": 4.7, "effective_density_of_conduction_states_at_300_K_per_cm3": 2.6e+20, "conduction_bottom_at": "Γ", "distance_to_the_next_conduction_band_eV": 0.0, "hole_mass_mₑ": 12, "hole_masses_by_direction_mₑ": {"in the ab plane": 12, "along c": 11}, "hole_density_of_states_mass_mₑ": 21, "effective_density_of_valence_states_at_300_K_per_cm3": 2.4e+21, "valence_top_at": "near k = (0.39, 0.12, 0.05)", "distance_to_the_next_valence_band_eV": 0.0}, "structure": {"cell": {"a": 5.43, "c": 9.097}, "sites": [["K", "2d", "1/3", "2/3", 0.3366], ["Zr", "1a", 0, 0, 0], ["V", "2d", "1/3", "2/3", 0.8091], ["O", "2d", "1/3", "2/3", 0.6272], ["O", "6g", 0.061, 0.3395, 0.8661]], "relaxed_in": "r²SCAN", "starting_structure": "a calculated one, made by putting other elements into a structure from the Materials Project or the Crystallography Open Database and relaxing it with the learned potential PET-OMat"}, "ground_state": {"method": "r²SCAN", "program": "dft", "energy_above_hull_meV_per_atom": 13, "magnetic_order": "none"}, "notes_on_the_results": {"notes": ["Two bands meet at the conduction bottom, to within 5 meV."]}, "run_times": {"this_property": ["r²SCAN single point with band energies, 2 runs (13 atoms, 48 k-points): 7 s (bands at 1 k-point) and 10 s (bands at 52 k-points) on 4 vCPUs (Intel Xeon).", "r²SCAN single point with band energies, 4 runs (13 atoms, 48 k-points): from 10 s (bands at 282 k-points) to 30 s (bands at 320 k-points) on 16 vCPUs (Intel Xeon), summing to 66 s.", "BoltzTraP2, band interpolation and Boltzmann transport (13 atoms, 8 bands, 437 irreducible k-points): 8 s on 4 vCPUs (AMD EPYC).", "Together these used 19 vCPU-minutes."]}}